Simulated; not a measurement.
{"material": "amorphous SiO₂/largely crystalline HfO₂ with an oxide layer of 50% Ge and 50% Nb", "family": "dipole layers between amorphous silica and largely crystalline hafnia", "design": {"dopant": "Nb", "codopant": "Ge", "share": 50}, "added_cations_1e14_per_cm2": {"Ge": 3.63, "Nb": 3.63}, "method": "Learned potentials made this structure. NEP89 quenched the two films, and PET-MAD relaxed them, and then, with every mass set to 25 u, melted the middle of the stack at 5000 K, held it at 3200 K for 4.5 ps, cooled it to 1400 K in 9 ps and then to 100 K, and relaxed it. r²SCAN at 500 eV (PAW, Γ point, dipole correction) then relaxed it for up to 12 steps, towards 0.12 eV/Å. Atoms tagged 0 stayed where the potentials put them, and those tagged 2 moved as one body. The undoped stacks' and crystalline oxides' values were calculated beforehand in the DFT code, with the same PAW files. A threshold shift is the vacuum step of a blank, which is the same stack with a layer of HfO₂, less this stack's.", "check_against_measurements": "This method missed its check: for six elements, differences between mean shifts were 0.32 V off, where 0.25 was allowed and predicting no change gives 0.44. That supports a large change's direction, and not its size. The other quantities are unchecked. No measured shift was compared for Ge. No measured shift was compared for Nb.", "limits": "There is no silicon channel, gate metal or fixed charge, and the layer was put at the interface by hand. The potentials have no explicit long-range electrostatics. PET-MAD's energies favour large dipoles more than r²SCAN's do, so it probably exaggerates differences between layers. The slab's free faces can set its gap. The melt's height is fixed by an assumed volume for each oxide, which the added thickness mostly repeats.", "note": "This is one small glass. Its step scatters from glass to glass by 0.6 to 1.2 V, depending on the layer, so only the mean of many is a prediction. A state's shares are as the DFT code divides it among the atoms, and another division would give other shares.", "zero_of_the_shifts": "The blank only adds HfO₂ to HfO₂, which should shift nothing, yet its vacuum step lies 0.26 ± 0.05 V from that of the stack with no layer, for an unknown cause. So the zero of these shifts is unsure by about that much, and those from the blank were mostly more negative than the measured ones. This layer's mean shift is negative from the blank and positive from the stack with no layer, so the calculation doesn't show which way it moves a threshold.", "threshold_shift_of_all_cells_V": {"mean": -0.135, "standard_error": 0.064, "cells": 125, "mean_from_the_stack_with_no_layer": 0.124}, "r2SCAN": {"vacuum_step_hafnia_less_silica_eV": -1.106, "slab_gap_eV": 3.067, "highest_filled_state_shares": {"O": 0.95, "Si": 0.0, "Hf": 0.04, "Nb": 0.0, "Ge": 0.0}, "lowest_empty_state_shares": {"O": 0.32, "Si": 0.0, "Hf": 0.01, "Nb": 0.62, "Ge": 0.04}, "threshold_shift_V": -0.039, "largest_force_left_eV_per_angstrom": 0.087, "dopants": {"Ge": {"effective_coordination_number": 4.04, "oxygen_bond_angstrom": 1.757, "share_of_its_oxygens_on_Si": 0.29, "share_of_its_oxygens_on_Hf": 0.53}, "Nb": {"effective_coordination_number": 4.21, "oxygen_bond_angstrom": 1.9, "share_of_its_oxygens_on_Si": 0.3, "share_of_its_oxygens_on_Hf": 0.55}}, "Si_O_Si_bridges": 41, "oxygens_on_one_Si": 15, "O_O_bonds": 0}, "structure_from_the_learned_potentials": {"cell_angstrom": [10.5, 10.5, 29.0], "elements": "O O O O O O O O O Si O O Si Si O Si Si Si O O O O O O O Si O O O O O Si O O O O O O O O O O Si Si Si O Si O O O Si O O O Si Si O O Si Si Si O Si O Si Si O O Si O Si Si O Hf O O Hf Hf Hf O O Hf Hf O O O O Hf O O O O Hf Hf Hf Hf Hf O O O O Hf Hf O O O Hf O Hf O O O Hf Hf O O Hf O O Hf O Hf O O O Hf Hf O O O O O O Hf O O O O O O O O O O O Nb Ge O Nb Nb O Ge O O O O Ge O O O O O O O O Nb O O Ge O", "tags": "01101110110101000101001000100111001000011100110111111101000100000100111121112212122111121122111111222112222212221121222222121221111122122212111111111111111111111111111111", "positions_angstrom": [[2.528, 2.356, 7.587], [2.452, 8.453, 10.781], [9.204, 0.625, 10.183], [9.384, 2.866, 5.315], [2.728, 3.075, 12.069], [8.024, 4.65, 12.031], [2.942, 0.471, 11.469], [5.701, 1.542, 7.973], [4.221, 2.181, 10.094], [2.321, 8.79, 9.18], [9.777, 0.232, 5.584], [9.37, 8.613, 13.289], [1.121, 2.605, 8.361], [2.527, 9.512, 12.014], [4.651, 5.591, 5.045], [5.046, 5.304, 8.199], [5.757, 1.38, 6.36], [10.077, 9.924, 9.508], [10.267, 6.33, 7.4], [5.914, 8.069, 12.995], [6.161, 8.542, 7.702], [0.676, 4.146, 8.205], [4.223, 6.909, 15.178], [8.3, 8.687, 6.033], [2.06, 7.514, 8.185], [2.782, 2.344, 5.969], [1.332, 10.492, 16.063], [6.246, 7.569, 5.259], [6.214, 5.723, 7.167], [0.118, 4.024, 11.392], [1.196, 9.976, 9.145], [9.393, 5.086, 11.26], [2.756, 3.814, 5.281], [6.211, 10.37, 5.885], [6.87, 1.945, 10.213], [10.495, 1.789, 7.52], [9.468, 9.701, 8.039], [2.093, 6.323, 5.876], [4.251, 1.66, 5.747], [3.798, 9.216, 8.649], [1.521, 2.172, 9.886], [5.558, 8.628, 10.376], [6.706, 8.83, 6.205], [8.045, 3.649, 5.901], [2.524, 10.142, 17.129], [3.75, 6.035, 12.77], [3.29, 5.213, 5.863], [10.011, 8.721, 10.59], [8.261, 1.755, 12.413], [4.741, 6.668, 9.017], [2.827, 1.947, 10.834], [5.605, 4.045, 9.053], [7.114, 10.163, 11.641], [9.994, 6.455, 11.894], [1.117, 7.121, 6.914], [7.865, 0.993, 11.072], [1.428, 1.684, 5.32], [7.371, 4.934, 5.073], [9.78, 4.975, 8.166], [0.219, 1.368, 16.454], [6.162, 5.963, 5.562], [6.855, 2.518, 5.924], [9.676, 9.382, 6.468], [8.59, 4.231, 7.341], [10.389, 1.69, 5.888], [5.099, 8.254, 8.886], [3.717, 4.89, 7.394], [0.492, 8.458, 6.223], [6.56, 8.648, 11.618], [9.174, 5.238, 9.652], [5.613, 2.436, 9.322], [9.323, 7.912, 11.816], [3.526, 9.138, 23.955], [7.227, 2.814, 16.9], [8.783, 6.686, 18.594], [2.462, 5.062, 16.882], [1.777, 2.738, 23.525], [1.778, 7.987, 23.523], [9.118, 2.038, 14.137], [7.029, 6.698, 23.891], [5.353, 3.095, 17.306], [3.526, 5.323, 22.424], [5.277, 7.986, 23.523], [3.463, 8.937, 13.194], [4.868, 6.424, 17.839], [9.561, 2.668, 16.181], [7.072, 5.285, 20.23], [0.031, 0.073, 22.424], [0.087, 4.536, 17.927], [0.064, 5.318, 20.311], [0.025, 3.888, 23.948], [5.276, 9.453, 22.135], [1.352, 1.546, 19.685], [5.319, 9.677, 19.872], [5.34, 6.354, 19.868], [2.068, 8.579, 20.005], [3.422, 2.908, 16.959], [6.706, 8.037, 20.094], [0.028, 6.699, 23.891], [3.528, 1.448, 23.897], [1.778, 4.202, 22.133], [8.105, 6.406, 16.269], [0.408, 4.392, 15.88], [8.779, 9.457, 22.131], [1.779, 1.476, 21.943], [8.78, 6.728, 21.937], [8.777, 2.736, 23.518], [0.028, 9.14, 23.949], [8.844, 1.084, 19.715], [7.024, 3.887, 23.944], [5.274, 1.474, 21.937], [7.028, 1.447, 23.888], [8.96, 4.482, 19.218], [1.708, 5.066, 19.16], [5.277, 6.725, 21.94], [1.145, 9.769, 12.811], [5.275, 2.737, 23.518], [8.776, 4.205, 22.13], [8.783, 1.477, 21.935], [0.027, 5.322, 22.423], [1.78, 6.724, 21.94], [7.027, 0.07, 22.422], [9.905, 6.095, 15.792], [3.527, 3.89, 23.951], [0.051, 8.121, 20.251], [7.026, 5.322, 22.423], [3.527, 0.072, 22.428], [10.282, 2.708, 20.031], [2.446, 3.101, 18.844], [2.07, 7.011, 18.564], [10.472, 1.15, 18.05], [3.429, 10.472, 20.346], [1.78, 9.451, 22.131], [8.778, 7.989, 23.519], [7.006, 0.29, 20.341], [3.527, 6.697, 23.895], [0.028, 1.448, 23.895], [5.275, 4.203, 22.128], [7.349, 3.08, 14.727], [7.028, 9.138, 23.948], [7.84, 4.717, 17.356], [7.167, 5.823, 14.61], [9.808, 3.992, 14.05], [0.056, 0.151, 20.411], [1.447, 2.509, 16.193], [3.381, 6.845, 16.889], [7.382, 9.68, 17.408], [3.258, 8.746, 16.821], [8.755, 7.874, 19.949], [0.288, 9.339, 14.411], [7.987, 2.698, 18.857], [4.36, 7.491, 13.523], [9.747, 0.428, 15.282], [3.929, 3.483, 15.001], [1.126, 7.996, 15.103], [3.578, 5.341, 20.235], [7.162, 4.447, 13.557], [7.78, 8.38, 16.354], [3.471, 0.934, 17.215], [4.048, 8.043, 19.965], [5.557, 4.06, 12.904], [7.798, 7.656, 11.349], [7.533, 0.826, 16.9], [1.752, 4.509, 14.034], [8.603, 9.526, 18.791], [3.74, 4.207, 13.352], [1.796, 9.94, 18.574], [5.743, 9.589, 17.981], [0.736, 3.546, 12.944], [0.468, 1.871, 13.297]]}, "structure_after_r2SCAN": {"cell_angstrom": [10.5, 10.5, 29.0], "elements": "O O O O O O O O O Si O O Si Si O Si Si Si O O O O O O O Si O O O O O Si O O O O O O O O O O Si Si Si O Si O O O Si O O O Si Si O O Si Si Si O Si O Si Si O O Si O Si Si O Hf O O Hf Hf Hf O O Hf Hf O O O O Hf O O O O Hf Hf Hf Hf Hf O O O O Hf Hf O O O Hf O Hf O O O Hf Hf O O Hf O O Hf O Hf O O O Hf Hf O O O O O O Hf O O O O O O O O O O O Nb Ge O Nb Nb O Ge O O O O Ge O O O O O O O O Nb O O Ge O", "tags": "01101110110101000101001000100111001000011100110111111101000100000100111121112212122111121122111111222112222212221121222222121221111122122212111111111111111111111111111111", "positions_angstrom": [[2.528, 2.356, 7.587], [2.448, 8.496, 10.753], [9.329, 0.774, 10.067], [9.384, 2.866, 5.315], [2.858, 3.18, 11.932], [8.218, 4.701, 11.96], [2.955, 0.52, 11.45], [5.701, 1.542, 7.973], [4.29, 2.134, 10.063], [2.342, 8.804, 9.149], [9.777, 0.232, 5.584], [9.483, 8.593, 13.294], [1.121, 2.605, 8.361], [2.558, 9.559, 11.98], [4.651, 5.591, 5.045], [5.046, 5.304, 8.199], [5.757, 1.38, 6.36], [10.146, 10.004, 9.461], [10.267, 6.33, 7.4], [6.056, 8.243, 12.945], [6.161, 8.542, 7.702], [0.676, 4.146, 8.205], [4.357, 6.87, 14.898], [8.3, 8.687, 6.033], [2.06, 7.514, 8.185], [2.782, 2.344, 5.969], [1.616, 10.616, 15.793], [6.246, 7.569, 5.259], [6.214, 5.723, 7.167], [0.32, 4.163, 11.228], [1.249, 10.016, 9.051], [9.555, 5.177, 11.189], [2.756, 3.814, 5.281], [6.211, 10.37, 5.885], [6.961, 2.028, 10.149], [10.495, 1.789, 7.52], [9.468, 9.701, 8.039], [2.093, 6.323, 5.876], [4.251, 1.66, 5.747], [3.824, 9.215, 8.638], [1.549, 2.171, 9.872], [5.622, 8.631, 10.355], [6.706, 8.83, 6.205], [8.045, 3.649, 5.901], [2.849, 10.279, 16.814], [3.918, 6.168, 12.439], [3.29, 5.213, 5.863], [10.08, 8.872, 10.607], [8.388, 1.804, 12.319], [4.744, 6.666, 9.022], [2.882, 1.97, 10.778], [5.612, 4.06, 9.054], [7.273, 10.212, 11.465], [10.164, 6.55, 11.789], [1.117, 7.121, 6.914], [7.987, 1.08, 10.966], [1.428, 1.684, 5.32], [7.371, 4.934, 5.073], [9.78, 4.975, 8.166], [0.512, 1.51, 16.214], [6.162, 5.963, 5.562], [6.855, 2.518, 5.924], [9.676, 9.382, 6.468], [8.59, 4.231, 7.341], [10.389, 1.69, 5.888], [5.114, 8.247, 8.886], [3.717, 4.89, 7.394], [0.492, 8.458, 6.223], [6.696, 8.714, 11.531], [9.186, 5.309, 9.618], [5.662, 2.454, 9.299], [9.432, 7.978, 11.791], [3.863, 9.322, 23.656], [7.497, 3.003, 16.734], [9.09, 6.901, 18.262], [2.762, 5.194, 16.693], [2.114, 2.922, 23.226], [2.114, 8.171, 23.224], [9.348, 2.156, 13.965], [7.366, 6.881, 23.592], [5.625, 3.27, 17.12], [3.863, 5.506, 22.126], [5.614, 8.17, 23.224], [3.567, 9.01, 13.1], [5.205, 6.62, 17.544], [9.85, 2.815, 15.982], [7.42, 5.506, 19.945], [0.368, 0.257, 22.125], [0.391, 4.707, 17.685], [0.386, 5.515, 20.031], [0.362, 4.072, 23.65], [5.613, 9.637, 21.836], [1.728, 1.684, 19.421], [5.647, 9.872, 19.563], [5.66, 6.554, 19.569], [2.373, 8.754, 19.727], [3.705, 3.069, 16.719], [7.029, 8.224, 19.811], [0.365, 6.883, 23.592], [3.865, 1.632, 23.598], [2.115, 4.386, 21.834], [8.386, 6.591, 16.073], [0.664, 4.526, 15.66], [9.116, 9.641, 21.832], [2.116, 1.659, 21.644], [9.117, 6.912, 21.638], [9.114, 2.92, 23.219], [0.365, 9.324, 23.65], [9.202, 1.247, 19.416], [7.361, 4.07, 23.645], [5.611, 1.658, 21.638], [7.365, 1.631, 23.589], [9.287, 4.641, 18.986], [2.035, 5.221, 18.896], [5.614, 6.909, 21.641], [1.199, 9.789, 12.818], [5.612, 2.92, 23.219], [9.113, 4.389, 21.831], [9.12, 1.661, 21.636], [0.364, 5.506, 22.124], [2.117, 6.908, 21.641], [7.364, 0.254, 22.123], [10.128, 6.206, 15.522], [3.864, 4.073, 23.652], [0.364, 8.271, 19.987], [7.363, 5.506, 22.124], [3.864, 0.255, 22.13], [10.652, 2.867, 19.756], [2.766, 3.262, 18.597], [2.378, 7.181, 18.302], [10.798, 1.283, 17.807], [3.744, 10.688, 20.039], [2.117, 9.634, 21.832], [9.115, 8.173, 23.22], [7.337, 0.458, 20.034], [3.864, 6.881, 23.596], [0.364, 1.631, 23.596], [5.612, 4.387, 21.83], [7.584, 3.217, 14.587], [7.365, 9.322, 23.649], [8.15, 4.882, 17.15], [7.346, 5.969, 14.483], [10.05, 4.104, 13.862], [0.416, 0.294, 20.121], [1.734, 2.644, 15.939], [3.656, 7.002, 16.657], [7.755, 9.849, 17.142], [3.621, 8.902, 16.495], [9.073, 8.031, 19.669], [0.4, 9.323, 14.429], [8.298, 2.882, 18.672], [4.496, 7.571, 13.301], [9.986, 0.563, 15.125], [4.159, 3.639, 14.776], [1.376, 8.059, 15.104], [3.914, 5.524, 19.942], [7.332, 4.581, 13.457], [8.273, 8.619, 16.048], [3.776, 1.086, 16.916], [4.368, 8.238, 19.685], [5.746, 4.245, 12.752], [7.916, 7.692, 11.303], [7.853, 1.024, 16.738], [1.974, 4.693, 13.834], [8.955, 9.687, 18.522], [3.921, 4.364, 13.138], [2.14, 10.059, 18.264], [6.109, 9.685, 17.679], [0.972, 3.67, 12.759], [0.677, 1.993, 13.093]]}, "run_times": ["melt and quench of 2 cells with the learned potential PET-MAD, 64 runs (170 atoms): 2,487 to 5,472 s each on 4 vCPUs (AMD EPYC, Intel Xeon).", "r²SCAN relaxation, 128 runs (170 atoms): 121 to 1,749 s each on 16 vCPUs (AMD EPYC, Intel Xeon).", "HSE06 single point, 4 runs (170 atoms): 461 to 986 s each on 16 vCPUs (AMD EPYC, Intel Xeon)."]}